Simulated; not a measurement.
{"series": "W adatoms on Ru(0001), with a pseudomorphic cap beneath them", "what_changes": "the cap", "about": "These values are gathered from the members' own records, and the series may have further members that aren't given here. A pair of members is compared in the methods that have both. The methods disagree on it if two put it in opposite orders, each by more than any stated margin, and it's otherwise too close to tell if one is within that margin. Signs are counted likewise. A percentage is null where the mean size is within the margin. Agreement between methods doesn't show that they're right.", "quantities": [{"quantity": "barrier for hopping, in the easiest direction, in eV", "methods_and_checks": [{"for": ["none"], "about": "Plane-wave PAW in the DFT code. Sites and paths were searched on a learned potential that was corrected to each member's first method, and were converged in every semilocal one, while any hybrid's values are single points. A barrier for hopping is the highest saddle on the lowest route that was found from the adatom's lowest site to a copy of it, less that site's energy. On flat faces, mostly of metals, r²SCAN+rVV10's barriers have a median error of 26% against 87 measurements, which misses our mark of 20%."}, {"for": ["1 Al layer", "2 Cu layers", "1 Mo layer", "1 Rh layer", "2 Rh layers", "1 Pd layer", "2 Pd layers", "1 Ag layer", "1 W layer", "2 W layers", "1 Re layer", "2 Re layers", "1 Ir layer", "2 Ir layers", "1 Pt layer", "2 Pt layers", "1 Au layer"], "about": "Plane-wave PAW in the DFT code. Sites and paths were searched on a learned potential that was corrected to each member's first method, and were converged in every semilocal one, while any hybrid's values are single points. A barrier for hopping is the highest saddle on the lowest route that was found from the adatom's lowest site to a copy of it, less that site's energy. On flat faces, mostly of metals, r²SCAN+rVV10's barriers have a median error of 26% against 87 measurements, which misses our mark of 20%. No strained, capped, alloyed or partly covered metal was among them."}], "members": [{"member": "none", "r²SCAN+rVV10": 0.652, "PBEsol": 0.64, "RPBE": 0.61}, {"member": "1 Al layer", "note": "Its own record lists a doubt.", "r²SCAN+rVV10": 0.271, "PBEsol": 0.286, "RPBE": 0.262}, {"member": "2 Cu layers", "note": "Its own record lists a doubt, and the adatom is only metastable on the surface. A rearranged structure has an adsorption energy of -4.95 eV in r²SCAN+rVV10.", "r²SCAN+rVV10": 0.349, "PBEsol": 0.551, "RPBE": 0.13}, {"member": "1 Mo layer", "r²SCAN+rVV10": 0.285, "PBEsol": 0.315, "RPBE": 0.296}, {"member": "1 Rh layer", "r²SCAN+rVV10": 0.58, "PBEsol": 0.57, "RPBE": 0.543}, {"member": "2 Rh layers", "note": "Its own record lists a doubt.", "PBEsol": 0.528, "r²SCAN+rVV10": 0.502, "RPBE": 0.481}, {"member": "1 Pd layer", "note": "Its own record lists a doubt.", "r²SCAN+rVV10": 0.158, "PBEsol": 0.249, "RPBE": 0.159}, {"member": "2 Pd layers", "r²SCAN+rVV10": 0.134, "PBEsol": 0.1, "RPBE": 0.177}, {"member": "1 Ag layer", "note": "Its own record lists a doubt, and the adatom is only metastable on the surface. A rearranged structure has an adsorption energy of -5.46 eV in r²SCAN+rVV10.", "r²SCAN+rVV10": 0.025, "PBEsol": 0.03, "RPBE": 0.019}, {"member": "1 W layer", "r²SCAN+rVV10": 0.249, "PBEsol": 0.281, "RPBE": 0.252}, {"member": "2 W layers", "note": "Its own record lists a doubt.", "PBEsol": 0.18}, {"member": "1 Re layer", "r²SCAN+rVV10": 0.513, "PBEsol": 0.533, "RPBE": 0.505}, {"member": "2 Re layers", "r²SCAN+rVV10": 0.405, "PBEsol": 0.424, "RPBE": 0.406}, {"member": "1 Ir layer", "r²SCAN+rVV10": 0.697, "PBEsol": 0.697, "RPBE": 0.677}, {"member": "2 Ir layers", "note": "Its own record lists a doubt.", "r²SCAN+rVV10": 0.692, "PBEsol": 0.701, "RPBE": 0.671}, {"member": "1 Pt layer", "r²SCAN+rVV10": 0.29, "PBEsol": 0.401, "RPBE": 0.351}, {"member": "2 Pt layers", "note": "Its own record lists a doubt, and the adatom is only metastable on the surface.", "r²SCAN+rVV10": 0.159, "PBEsol": 0.156, "RPBE": 0.138}, {"member": "1 Au layer", "note": "Its own record lists a doubt, and the adatom is only metastable on the surface. A rearranged structure has an adsorption energy of -6.90 eV in r²SCAN+rVV10.", "r²SCAN+rVV10": 0.131, "PBEsol": 0.146, "RPBE": 0.473}], "agreement": {"margin": 0.02, "all methods": {"on_each_member's_sign": {"agree": 16, "disagree": 0, "too_close_to_tell": 1}, "on_each_pair's_order": {"agree": 106, "disagree": 17, "too_close_to_tell": 13}}, "r²SCAN+rVV10 against PBEsol": {"on_each_member's_sign": {"agree": 17, "disagree": 0}, "on_each_pair's_order": {"agree": 123, "disagree": 2, "too_close_to_tell": 11}, "mean_difference": -0.0304, "mean_absolute_difference_as_percent_of_the_mean_size": 9.6, "mean_absolute_difference_in_changes_between_members_as_percent_of_their_mean_size": 21.8}, "RPBE against PBEsol": {"on_each_member's_sign": {"agree": 16, "disagree": 0, "too_close_to_tell": 1}, "on_each_pair's_order": {"agree": 111, "disagree": 16, "too_close_to_tell": 9}, "mean_difference": -0.0269, "mean_absolute_difference_as_percent_of_the_mean_size": 19.2, "mean_absolute_difference_in_changes_between_members_as_percent_of_their_mean_size": 44.6}}}, {"quantity": "adsorption energy, in eV", "methods_and_checks": ["Plane-wave PAW in the DFT code. Sites and paths were searched on a learned potential that was corrected to each member's first method, and were converged in every semilocal one, while any hybrid's values are single points. An adsorption energy is from the clean slab and the free atom, and is negative where the atom binds. Against 26 measured adsorption energies of metal atoms, nearly all on metals, r²SCAN+rVV10's median error is 26% (0.53 eV; always guessing the measured median gives 15%), and it binds too strongly in 21. That misses our mark of 10%."], "members": [{"member": "none", "r²SCAN+rVV10": -6.839, "PBEsol": -7.658, "RPBE": -6.315}, {"member": "1 Al layer", "note": "Its own record lists a doubt.", "r²SCAN+rVV10": -3.768, "PBEsol": -4.542, "RPBE": -3.616}, {"member": "2 Al layers", "note": "Its own record lists a doubt.", "r²SCAN+rVV10": -3.601, "PBEsol": -4.702, "RPBE": -3.579}, {"member": "1 Cu layer", "note": "Its own record lists a doubt, and the adatom is only metastable on the surface. A rearranged structure has an adsorption energy of -6.88 eV in r²SCAN+rVV10.", "r²SCAN+rVV10": -4.939, "PBEsol": -5.753, "RPBE": -4.061}, {"member": "2 Cu layers", "note": "Its own record lists a doubt, and the adatom is only metastable on the surface. A rearranged structure has an adsorption energy of -4.95 eV in r²SCAN+rVV10.", "r²SCAN+rVV10": -3.525, "PBEsol": -4.284, "RPBE": -2.759}, {"member": "1 Mo layer", "r²SCAN+rVV10": -6.63, "PBEsol": -7.413, "RPBE": -6.153}, {"member": "2 Mo layers", "note": "Its own record lists a doubt.", "r²SCAN+rVV10": -6.171, "PBEsol": -7.0, "RPBE": -5.789}, {"member": "1 Rh layer", "r²SCAN+rVV10": -6.156, "PBEsol": -7.09, "RPBE": -5.682}, {"member": "2 Rh layers", "note": "Its own record lists a doubt.", "PBEsol": -7.744, "r²SCAN+rVV10": -6.8, "RPBE": -6.323}, {"member": "1 Pd layer", "note": "Its own record lists a doubt.", "r²SCAN+rVV10": -3.865, "PBEsol": -4.809, "RPBE": -3.348}, {"member": "2 Pd layers", "r²SCAN+rVV10": -4.735, "PBEsol": -5.613, "RPBE": -4.28}, {"member": "1 Ag layer", "note": "Its own record lists a doubt, and the adatom is only metastable on the surface. A rearranged structure has an adsorption energy of -5.46 eV in r²SCAN+rVV10.", "r²SCAN+rVV10": -2.464, "PBEsol": -2.814, "RPBE": -1.934}, {"member": "2 Ag layers", "note": "Its own record lists a doubt, and the adatom is only metastable on the surface. A rearranged structure has an adsorption energy of -2.98 eV in r²SCAN+rVV10. In RPBE its slab has a lower, reconstructed top layer, from which any adsorption energy counts.", "r²SCAN+rVV10": -2.642, "PBEsol": -2.856, "RPBE": -2.534}, {"member": "1 W layer", "r²SCAN+rVV10": -6.934, "PBEsol": -7.682, "RPBE": -6.437}, {"member": "2 W layers", "note": "Its own record lists a doubt.", "r²SCAN+rVV10": -6.631, "PBEsol": -7.307}, {"member": "1 Re layer", "r²SCAN+rVV10": -6.843, "PBEsol": -7.654, "RPBE": -6.401}, {"member": "2 Re layers", "r²SCAN+rVV10": -6.257, "PBEsol": -7.096, "RPBE": -5.834}, {"member": "1 Ir layer", "r²SCAN+rVV10": -6.559, "PBEsol": -7.374, "RPBE": -6.116}, {"member": "2 Ir layers", "note": "Its own record lists a doubt.", "r²SCAN+rVV10": -7.163, "PBEsol": -7.819, "RPBE": -6.609}, {"member": "1 Pt layer", "r²SCAN+rVV10": -4.39, "PBEsol": -5.258, "RPBE": -4.013}, {"member": "2 Pt layers", "note": "Its own record lists a doubt, and the adatom is only metastable on the surface.", "r²SCAN+rVV10": -5.674, "PBEsol": -6.46, "RPBE": -5.239}, {"member": "1 Au layer", "note": "Its own record lists a doubt, and the adatom is only metastable on the surface. A rearranged structure has an adsorption energy of -6.90 eV in r²SCAN+rVV10.", "r²SCAN+rVV10": -2.679, "PBEsol": -3.059, "RPBE": -2.749}], "agreement": {"margin": 0.02, "all methods": {"on_each_member's_sign": {"agree": 22, "disagree": 0}, "on_each_pair's_order": {"agree": 218, "disagree": 9, "too_close_to_tell": 4}}, "PBEsol against r²SCAN+rVV10": {"on_each_member's_sign": {"agree": 22, "disagree": 0}, "on_each_pair's_order": {"agree": 222, "disagree": 5, "too_close_to_tell": 4}, "mean_difference": -0.76, "mean_absolute_difference_as_percent_of_the_mean_size": 14.5, "mean_absolute_difference_in_changes_between_members_as_percent_of_their_mean_size": 11.5}, "RPBE against r²SCAN+rVV10": {"on_each_member's_sign": {"agree": 21, "disagree": 0}, "on_each_pair's_order": {"agree": 203, "disagree": 3, "too_close_to_tell": 4}, "mean_difference": 0.422, "mean_absolute_difference_as_percent_of_the_mean_size": 8.3, "mean_absolute_difference_in_changes_between_members_as_percent_of_their_mean_size": 12.5}}}, {"quantity": "barrier for exchange with a surface atom, in eV", "methods_and_checks": ["Plane-wave PAW in the DFT code. Sites and paths were searched on a learned potential that was corrected to each member's first method, and were converged in every semilocal one, while any hybrid's values are single points. In an exchange the adatom takes a surface atom's place, and that atom becomes the adatom. On flat faces, mostly of metals, r²SCAN+rVV10's barriers have a median error of 26% against 87 measurements, which misses our mark of 20%. No strained, capped, alloyed or partly covered metal was among them."], "members": [{"member": "2 Cu layers", "note": "Its own record lists a doubt, and the adatom is only metastable on the surface. A rearranged structure has an adsorption energy of -4.95 eV in r²SCAN+rVV10.", "r²SCAN+rVV10": 0.18, "PBEsol": 0.138, "RPBE": 0.238}, {"member": "1 Pd layer", "note": "Its own record lists a doubt.", "r²SCAN+rVV10": 0.651, "PBEsol": 0.919, "RPBE": 0.49}, {"member": "2 Pd layers", "r²SCAN+rVV10": 0.615, "PBEsol": 0.804, "RPBE": 0.521}, {"member": "1 Pt layer", "r²SCAN+rVV10": 0.923, "PBEsol": 1.244, "RPBE": 0.796}, {"member": "1 Au layer", "note": "Its own record lists a doubt, and the adatom is only metastable on the surface. A rearranged structure has an adsorption energy of -6.90 eV in r²SCAN+rVV10.", "r²SCAN+rVV10": 0.412, "PBEsol": 0.443, "RPBE": 0.161}], "agreement": {"margin": 0.02, "all methods": {"on_each_member's_sign": {"agree": 5, "disagree": 0}, "on_each_pair's_order": {"agree": 8, "disagree": 2}}, "PBEsol against r²SCAN+rVV10": {"on_each_member's_sign": {"agree": 5, "disagree": 0}, "on_each_pair's_order": {"agree": 10, "disagree": 0}, "mean_difference": 0.153, "mean_absolute_difference_as_percent_of_the_mean_size": 30.6, "mean_absolute_difference_in_changes_between_members_as_percent_of_their_mean_size": 55.8}, "RPBE against r²SCAN+rVV10": {"on_each_member's_sign": {"agree": 5, "disagree": 0}, "on_each_pair's_order": {"agree": 8, "disagree": 2}, "mean_difference": -0.115, "mean_absolute_difference_as_percent_of_the_mean_size": 24.8, "mean_absolute_difference_in_changes_between_members_as_percent_of_their_mean_size": 39.7}}}]}